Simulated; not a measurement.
{"series": "The ions of M(MeCp)(allyl), in the gas", "what_changes": "the central atom, M", "about": "These values are gathered from the members' own records, and the series may have further members that aren't given here. A pair of members is compared in the methods that have both. The methods disagree on it if two put it in opposite orders, each by more than any stated margin, and it's otherwise too close to tell if one is within that margin. Signs are counted likewise. A percentage is null where the mean size is within the margin. Agreement between methods doesn't show that they're right.", "quantities": [{"quantity": "the vertical ionisation energy, in eV", "methods_and_checks": ["Single points in PySCF, in a triple-zeta basis with diffuse functions (quadruple zeta for CCSD(T)), on ωB97X-D3(BJ) structures, with a shared spin–orbit shift and, unless the value is vertical, zero-point energy. A member may never have been made. The check that follows covers only the members that are marked as within it. On 24 measured vertical ionisation energies of transition metals' compounds (d⁰ and d¹⁰ halides and oxides, metallocenes and two carbonyls), ωB97M-V is off by a mean of 0.22 eV (2.3%), which passes the limit of 5% that was set beforehand, as do its trends."], "members": [{"member": "Ni(MeCp)(allyl)", "note": "The double hybrid lies 0.90 eV outside the other functionals' range for this value. Either side may be wrong, as where one determinant describes a species badly. In the reference determinant of B2GP-PLYP-D3(BJ), Ni(MeCp)(allyl)⁺ at the neutral's structure is a mixture of spins (⟨S²⟩ is 1.12, against 0.75 for a pure doublet), which makes B2GP-PLYP-D3(BJ) less sure.", "ωB97M-V": 6.84, "PBE0-D3(BJ)": 6.7, "r²SCAN-D4": 6.69, "B2GP-PLYP-D3(BJ)": 7.74}, {"member": "Pd(MeCp)(allyl)", "ωB97M-V": 7.06, "PBE0-D3(BJ)": 6.94, "r²SCAN-D4": 6.85, "B2GP-PLYP-D3(BJ)": 7.0}], "agreement": {"margin": 0.05, "all methods": {"on_each_member's_sign": {"agree": 2, "disagree": 0}, "on_each_pair's_order": {"agree": 0, "disagree": 1}}, "PBE0-D3(BJ) against ωB97M-V": {"on_each_member's_sign": {"agree": 2, "disagree": 0}, "on_each_pair's_order": {"agree": 1, "disagree": 0}, "mean_difference": -0.13, "mean_absolute_difference_as_percent_of_the_mean_size": 1.9, "mean_absolute_difference_in_changes_between_members_as_percent_of_their_mean_size": 9.1}, "r²SCAN-D4 against ωB97M-V": {"on_each_member's_sign": {"agree": 2, "disagree": 0}, "on_each_pair's_order": {"agree": 1, "disagree": 0}, "mean_difference": -0.18, "mean_absolute_difference_as_percent_of_the_mean_size": 2.6, "mean_absolute_difference_in_changes_between_members_as_percent_of_their_mean_size": 27.3}, "B2GP-PLYP-D3(BJ) against ωB97M-V": {"on_each_member's_sign": {"agree": 2, "disagree": 0}, "on_each_pair's_order": {"agree": 0, "disagree": 1}, "mean_difference": 0.42, "mean_absolute_difference_as_percent_of_the_mean_size": 6.9, "mean_absolute_difference_in_changes_between_members_as_percent_of_their_mean_size": 436.4}}}, {"quantity": "the adiabatic ionisation energy, in eV", "methods_and_checks": ["Single points in PySCF, in a triple-zeta basis with diffuse functions (quadruple zeta for CCSD(T)), on ωB97X-D3(BJ) structures, with a shared spin–orbit shift and, unless the value is vertical, zero-point energy. A member may never have been made. Each ion has the lowest form that any start reached. Other isomers weren't searched for, and may lie lower. The check that follows covers only the members that are marked as within it. On 23 measured adiabatic ionisation energies of transition metals' compounds (small oxides, carbonyls, Cp compounds and three monofluorides), ωB97M-V is off by a mean of 0.22 eV (2.9%), which passes the limit of 5% that was set beforehand, as do its trends."], "members": [{"member": "Ni(MeCp)(allyl)", "note": "Ni(MeCp)(allyl)⁺ has 1 new C–C contact at a bonding distance (1.55 Å). So this value isn't comparable with an intact ion's. The methods disagree on the form of Ni(MeCp)(allyl)⁺: another is lower in PBE0-D3(BJ) and r²SCAN-D4, by up to 0.68 eV. In r²SCAN-D4 the adiabatic ionisation energy is above the vertical one, by up to 0.41 eV in electronic energy, which a method's own lowest structures and states couldn't give. These are single points on ωB97X-D3(BJ)'s, so at least one of the two values is poor there.", "ωB97M-V": 6.6, "PBE0-D3(BJ)": 6.62, "r²SCAN-D4": 7.17, "B2GP-PLYP-D3(BJ)": 7.08}, {"member": "Pd(MeCp)(allyl)", "ωB97M-V": 6.69, "PBE0-D3(BJ)": 6.6, "r²SCAN-D4": 6.53, "B2GP-PLYP-D3(BJ)": 6.67}], "agreement": {"margin": 0.05, "all methods": {"on_each_member's_sign": {"agree": 2, "disagree": 0}, "on_each_pair's_order": {"agree": 0, "disagree": 1}}, "PBE0-D3(BJ) against ωB97M-V": {"on_each_member's_sign": {"agree": 2, "disagree": 0}, "on_each_pair's_order": {"agree": 0, "disagree": 0, "too_close_to_tell": 1}, "mean_difference": -0.035, "mean_absolute_difference_as_percent_of_the_mean_size": 0.8, "mean_absolute_difference_in_changes_between_members_as_percent_of_their_mean_size": 122.2}, "r²SCAN-D4 against ωB97M-V": {"on_each_member's_sign": {"agree": 2, "disagree": 0}, "on_each_pair's_order": {"agree": 0, "disagree": 1}, "mean_difference": 0.205, "mean_absolute_difference_as_percent_of_the_mean_size": 5.5, "mean_absolute_difference_in_changes_between_members_as_percent_of_their_mean_size": 811.1}, "B2GP-PLYP-D3(BJ) against ωB97M-V": {"on_each_member's_sign": {"agree": 2, "disagree": 0}, "on_each_pair's_order": {"agree": 0, "disagree": 1}, "mean_difference": 0.23, "mean_absolute_difference_as_percent_of_the_mean_size": 3.8, "mean_absolute_difference_in_changes_between_members_as_percent_of_their_mean_size": 555.6}}}, {"quantity": "the adiabatic electron affinity, in eV", "methods_and_checks": ["Single points in PySCF, in a triple-zeta basis with diffuse functions (quadruple zeta for CCSD(T)), on ωB97X-D3(BJ) structures, with a shared spin–orbit shift and, unless the value is vertical, zero-point energy. A member may never have been made. Each ion has the lowest form that any start reached. Other isomers weren't searched for, and may lie lower. The check that follows covers only the members that are marked as within it. On 36 measured adiabatic electron affinities of transition metals' compounds (mostly oxides and carbonyls, with only two halides), ωB97M-V is off by a mean of 0.20 eV (9.8%), which passes the limit of 12% that was set beforehand, as do its trends."], "members": [{"member": "Ni(MeCp)(allyl)", "ωB97M-V": 0.44, "PBE0-D3(BJ)": 0.39, "r²SCAN-D4": 0.15, "B2GP-PLYP-D3(BJ)": 0.03}, {"member": "Pd(MeCp)(allyl)", "note": "Pd(MeCp)(allyl)⁻ has 1 stretched or broken Pd–C bond (3.10 Å). So this value isn't comparable with an intact ion's.", "ωB97M-V": 0.5, "PBE0-D3(BJ)": 0.49, "r²SCAN-D4": 0.52, "B2GP-PLYP-D3(BJ)": 0.25}], "agreement": {"margin": 0.05, "all methods": {"on_each_member's_sign": {"agree": 1, "disagree": 0, "too_close_to_tell": 1}, "on_each_pair's_order": {"agree": 1, "disagree": 0}}, "PBE0-D3(BJ) against ωB97M-V": {"on_each_member's_sign": {"agree": 2, "disagree": 0}, "on_each_pair's_order": {"agree": 1, "disagree": 0}, "mean_difference": -0.03, "mean_absolute_difference_as_percent_of_the_mean_size": 6.4, "mean_absolute_difference_in_changes_between_members_as_percent_of_their_mean_size": 66.7}, "r²SCAN-D4 against ωB97M-V": {"on_each_member's_sign": {"agree": 2, "disagree": 0}, "on_each_pair's_order": {"agree": 1, "disagree": 0}, "mean_difference": -0.135, "mean_absolute_difference_as_percent_of_the_mean_size": 33.0, "mean_absolute_difference_in_changes_between_members_as_percent_of_their_mean_size": 516.7}, "B2GP-PLYP-D3(BJ) against ωB97M-V": {"on_each_member's_sign": {"agree": 1, "disagree": 0, "too_close_to_tell": 1}, "on_each_pair's_order": {"agree": 1, "disagree": 0}, "mean_difference": -0.33, "mean_absolute_difference_as_percent_of_the_mean_size": 70.2, "mean_absolute_difference_in_changes_between_members_as_percent_of_their_mean_size": 266.7}}}, {"quantity": "the peak of the total cross section for ionisation by electrons, in Å²", "methods_and_checks": ["The binary-encounter-Bethe (BEB) model, on PySCF's Hartree–Fock orbitals with its threshold moved to DFT's ionisation energy, or on G₀W₀'s levels from ωB97X-D3(BJ). Both have core potentials beyond Ne. On 1 measured peak cross section of a transition metal's compound, BEB on Hartree–Fock's levels is off by 0.30 Å² (2.0%), but that is too few to judge."], "members": [{"member": "Ni(MeCp)(allyl)", "BEB on Hartree–Fock's levels": 22.2, "BEB on G₀W₀'s levels": 27.5}, {"member": "Pd(MeCp)(allyl)", "BEB on Hartree–Fock's levels": 26.3, "BEB on G₀W₀'s levels": 31.0}], "agreement": {"BEB on G₀W₀'s levels against BEB on Hartree–Fock's levels": {"on_each_member's_sign": {"agree": 2, "disagree": 0}, "on_each_pair's_order": {"agree": 1, "disagree": 0}, "mean_difference": 5.0, "mean_absolute_difference_as_percent_of_the_mean_size": 20.6, "mean_absolute_difference_in_changes_between_members_as_percent_of_their_mean_size": 14.6}}}, {"quantity": "the mean static electronic polarisability, in Å³", "methods_and_checks": ["ωB97M-V without its VV10 term, in PySCF, with all electrons in x2c-TZVPPall and diffuse functions. The polarisability is the electronic part alone, from the dipole in small static fields. The check that follows covers only the members that are marked as within it. On 16 measured polarisabilities (of hydrides, halides, three metallocenes and OsO4), ωB97M-V is off by a mean of 0.31 Å³ (3.6%), which passes the limit of 6% that was set beforehand, as do its trends."], "members": [{"member": "Ni(MeCp)(allyl)", "ωB97M-V": 19.0}, {"member": "Pd(MeCp)(allyl)", "ωB97M-V": 20.8}]}]}